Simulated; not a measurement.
{"formula": "KGdCu2F8", "space_group": "I422", "property": "altermagnetism and spin splitting", "method": {"name": "r²SCAN+U (U = 3 eV on Cu)", "program": "dft", "known_error": "Its classing of a given order agreed with a second analysis for all 137 antiferromagnets in our tests, so it is as sure as the calculated order and structure."}, "notes": ["These values belong to the calculated collinear order, which may well not be the real one, and another order would have others.", "The remaining notes are on the crystal's structure and ground state.", "In our tests on five chlorides and bromides, the gap in r²SCAN with a U was up to 1.5 eV too narrow. We have tested no fluoride, whose gap may be several eV too narrow.", "r²SCAN+U can choose the wrong magnetic order, or give one to a crystal that really has none."], "caution": "The crystal's structure or ground state is in some doubt; see the notes after the results.", "structure": {"cell": {"a": 5.667, "c": 10.363}, "sites": [["K", "2a", 0, 0, 0], ["Gd", "2b", 0, 0, 0.5], ["Cu", "4d", 0, 0.5, 0.25], ["F", "16k", 0.1463, 0.307, 0.6243]], "relaxed_in": "r²SCAN+U (U = 3 eV on Cu)", "starting_structure": "a calculated one, made by putting other elements into a structure from the Materials Project or the Crystallography Open Database and relaxing it with the learned potential PET-OMat"}, "values": {"is_altermagnet": false, "largest_spin_moment_within_a_sphere_μB": 6.88}, "ground_state": {"method": "r²SCAN+U", "program": "dft", "energy_above_hull_meV_per_atom": 21, "magnetic_order": "antiferromagnetic", "kind_of_order_is_decided_in_this_method": false}, "notes_on_the_results": {"notes": ["In the calculated order, Cu spins are parallel out to 4.01 Å, and opposed in all of the Cu–Cu pairs at 5.18 Å and in none at 5.67 Å. In the calculated order, Gd spins are parallel out to 5.67 Å, and opposed in all of the Gd–Gd pairs at 6.55 Å and in none at 8.02 Å. The real crystal's pattern can be another.", "It isn't an altermagnet, since a translation takes one spin's atoms to the other's, which makes the two spins' bands the same at every k-point. None of the orders that were searched is one.", "The remaining notes are on the crystal's structure and ground state.", "The magnetic order is undecided, since the lowest states are too close to rank with confidence.", "The gap depends on the order: in r²SCAN+U and on the same k-points, another state, with a net moment of 9.0 μB per formula unit, has a gap that is 0.38 eV narrower."]}}